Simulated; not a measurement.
{"formula": "ScCoZn2", "space_group": "Cmcm", "property": "plasma frequency and Fermi velocity", "method": {"name": "r²SCAN", "program": "The DFT code and BoltzTraP2 26.3.1", "known_error": "In our tests on 28 metals, its plasma frequencies missed the measured ones by 13% in the median and were mostly too high, most of all in the magnets Fe and FeSn, at 1.7 and 2.6 times the measured."}, "notes": ["BoltzTraP2 interpolated the bands from 6981 irreducible k-points. The sums over the Fermi surface are at 300 K, without spin–orbit coupling. The plasma frequency is Drude's, unscreened. All electrons are taken to have one mean free path λ, which isn't calculated. Correlations that make electrons heavier are left out.", "These are the figures of the magnetic order that is given, and can change much with that order.", "The remaining notes are on the crystal's structure and ground state.", "r²SCAN puts the magnetic metals Cr, Fe and Co too low in energy beside many of their compounds, so one that has been made can seem unstable, most of all where that element is among its competing phases.", "r²SCAN can give a metal moments that are too large, or that the real one lacks, and can choose the wrong order."], "structure": {"cell": {"a": 3.517, "b": 9.056, "c": 7.66}, "sites": [["Sc", "4c", 0, 0.0629, 0.25], ["Co", "4c", 0, 0.7787, 0.25], ["Zn", "8f", 0, 0.3544, 0.0426]], "relaxed_in": "r²SCAN", "starting_structure": "a calculated one from the Alexandria database"}, "values": {"plasma_frequency_eV": 2.99, "rms_fermi_velocity_1e5_m_per_s": 3.3, "resistivity_times_mean_free_path_1e-16_ohm_m2": 19.6, "lowest_plasma_frequency_eV": 2.8, "highest_plasma_frequency_eV": 3.17, "resistivity_times_mean_free_path_along_best_axis_1e-16_ohm_m2": 18.0, "resistivity_times_mean_free_path_along_worst_axis_1e-16_ohm_m2": 22.0}, "ground_state": {"method": "r²SCAN", "program": "dft", "energy_above_hull_meV_per_atom": 98, "magnetic_order": "antiferromagnetic"}, "notes_on_the_results": {"notes": ["The plasma frequency is 3.17 eV along a, 2.99 along b and 2.80 along c, with a root mean square of 2.99. On their own k-mesh, these sums have 0.48 states per eV and atom at the Fermi level.", "The resistivity times λ is 18.0 × 10⁻¹⁶ Ω m² along a, 19.3 along c and 22.0 along b, with a harmonic mean of 19.6."]}, "run_times": {"this_property": ["r²SCAN single point with band energies, 27 runs (16 atoms, 400 k-points, spin-polarised): from 23 s (bands at 69 k-points) to 84 s (bands at 582 k-points) on 16 vCPUs (AMD EPYC), summing to 27 min.", "BoltzTraP2, band interpolation and Boltzmann transport, 5 runs (16 atoms): from 4 s (16 bands, 69 irreducible k-points) to 50 s (18 bands, 2,565 irreducible k-points) on 4 vCPUs (AMD EPYC), summing to 73 s.", "BoltzTraP2, band interpolation and Boltzmann transport (16 atoms, 18 bands, 6,981 irreducible k-points): 2.8 min on 32 vCPUs (AMD EPYC).", "Together these used 8.8 vCPU-hours."]}}